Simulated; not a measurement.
{"formula": "FrCoAlF6", "space_group": "Imma", "property": "refractive index and optical absorption", "method": {"name": "r²SCAN+U by independent particles, moved to HSE06's gap, without excitons, local fields, phonons or spin–orbit coupling", "program": "dft", "known_error": "We have no test on magnets, and in our tests on 54 other crystals with direct gaps over 1.2 eV, it missed the refractive index measured below the gap by 3% on average."}, "notes": ["In a magnet one shift for all transitions is crude, and those within an ion's own shell, which colour many such crystals, are missing.", "The onsets share the error of HSE06's gap. In our tests on 44 magnetic insulators of 3d metals, HSE06 missed the measured gap, mostly an edge of absorption, by 0.7 eV on average, and was usually too wide.", "Coordinates of k are in the reciprocal axes of the conventional cell.", "The remaining notes are on the crystal's structure and ground state.", "Nearly all the compounds of Fr from which the hull is built are copies of like elements' compounds, so a missing competing phase is likelier than usual.", "In our tests on five chlorides and bromides, the gap in r²SCAN with a U was up to 1.5 eV too narrow. We have tested no fluoride, whose gap may be several eV too narrow.", "r²SCAN+U can choose the wrong magnetic order, or give one to a crystal that really has none."], "caution": "Some of these results are doubtful; see the notes after them.", "structure": {"cell": {"a": 7.102, "b": 7.363, "c": 10.155}, "sites": [["Fr", "4e", 0, 0.25, 0.6182], ["Co", "4a", 0, 0, 0], ["Al", "4c", 0.25, 0.25, 0.25], ["F", "4e", 0, 0.25, 0.294], ["F", "4e", 0, 0.25, 0.9213], ["F", "16j", 0.2108, 0.0769, 0.1284]], "relaxed_in": "r²SCAN+U (U = 2.3 eV on Co)", "starting_structure": "a guess, made by putting other elements into another crystal's structure, with its cell estimated from like compounds, by learned potentials and a fit to DFT's volumes"}, "values": {"refractive_index_at_long_wavelengths": 1.5, "electronic_permittivity": 2.25, "refractive_index_at_589_nm": 1.51, "refractive_index_at_589_nm_by_polarisation": {"along a": 1.51, "along b": 1.52, "along c": 1.51}, "birefringence_at_long_wavelengths": 0.009, "birefringence_at_589_nm": 0.01, "abbe_number": 91, "onset_of_direct_absorption_at_1_per_μm_eV": 6.13, "onset_above_band_gap_eV": 0.95, "onset_of_direct_absorption_at_10_per_μm_eV": 8.79, "direct_absorption_at_589_nm_per_μm": 0, "efficiency_of_an_ideal_solar_cell_0.5_μm_thick_by_direct_absorption_percent": 0.0}, "ground_state": {"method": "r²SCAN+U", "program": "dft", "energy_above_hull_meV_per_atom": 0, "magnetic_order": "antiferromagnetic"}, "notes_on_the_results": {"notes": ["Every transition is moved up by 1.19 eV, which makes the least direct gap 5.19 eV, as in HSE06. That is also its band gap, to within 0.02 eV.", "The transition across r²SCAN+U's least direct gap, at the zone-boundary point k = (0, 0, 1), is forbidden or nearly so: its Kane energy 2|p|²/m is under 0.01 eV. No transition at that point up to 3.0 eV higher has a mean Kane energy of 1 eV.", "Direct absorption that is under 1 per μm, but can still matter in a thick piece, begins at the least direct gap of 5.19 eV.", "Some polarisation reaches 1 per μm at 6.12 eV, but from 6.37 to 6.88 eV none does, and only at 7.63 eV do they all. By axis, it is first reached at 7.63 eV along a, 6.12 eV along b and 6.91 eV along c. In between, the strongest absorption falls back to 0.02 per μm, at 6.64 eV.", "Up to 12 eV, the mean ε₂, smoothed by 0.1 eV, has peaks of 0.11 at 6.2 eV, 0.19 at 7.4 eV and 0.21 at 8.0 eV.", "A weaker band lies below the main absorption, and the onset at 1 per μm may be either's."]}, "run_times": {"this_property": ["HSE06 single point with band energies (18 atoms, 3×3×3 k-mesh, bands at 5 k-points, spin-polarised): 27 s on 32 vCPUs (AMD EPYC).", "r²SCAN+U single point with independent-particle optics, 2 runs (18 atoms, 144 k-points, spin-polarised): 34 s (1 k-point for the optics, 43 empty bands) and 9.5 min (67 empty bands, k·p interpolation between the k-points) on 16 vCPUs (AMD EPYC).", "Together these used 2.9 vCPU-hours."]}}